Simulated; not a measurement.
{"formula": "C16H20O", "space_group": "P-1", "property": "spin–orbit splittings at the band edges", "method": {"name": "r²SCAN with spin–orbit coupling", "program": "dft", "known_error": "In our tests on 11 semiconductors with no atom heavier than tellurium, r²SCAN's split-off energies were typically 5% under the measured ones (in Carrier and Wei, arXiv:cond-mat/0403409), while its gaps are usually too narrow, and its spin splittings have had only one test against measurement (Sakano et al., arXiv:1205.3005)."}, "notes": ["The bands, and so the gap, were made self-consistent with spin–orbit coupling, with no atom moved.", "The crystal has an inversion, which with time reversal keeps every level twofold, so no band's spins are split.", "Coordinates of k are in the reciprocal axes of the conventional cell.", "The remaining notes are on the crystal's structure and ground state.", "In a crystal of molecules, the gap in r²SCAN+rVV10 was typically 35 to 45% narrower than by G₀W₀ in our tests."], "values": {"r²SCAN_gap_without_the_coupling_eV": 4.42, "r²SCAN_gap_with_the_coupling_eV": 4.42, "valence_top_at": "zone-boundary point k = (0.5, 0, −0.5)", "conduction_bottom_at": "near k = (0.44, −0.48, 0.15)", "valence_spin_splitting_meV": 0, "valence_spin_splitting_coefficient_α_eV_Å": 0, "conduction_spin_splitting_meV": 0, "conduction_spin_splitting_coefficient_α_eV_Å": 0}, "structure": {"cell": {"a": 6.071, "b": 10.369, "c": 10.941, "alpha": 115.42, "beta": 102.49, "gamma": 97}, "sites": [["C", "2i", 0.0159, 0.1846, 0.1524], ["C", "2i", 0.0512, 0.0858, 0.2222], ["C", "2i", 0.0754, 0.1666, 0.3802], ["C", "2i", 0.0657, 0.6929, 0.0984], ["C", "2i", 0.1106, 0.757, 0.2446], ["C", "2i", 0.1295, 0.7649, 0.5956], ["C", "2i", 0.1634, 0.665, 0.664], ["C", "2i", 0.1876, 0.7443, 0.8226], ["C", "2i", 0.1941, 0.6298, 0.8792], ["C", "2i", 0.2446, 0.7003, 0.0382], ["C", "2i", 0.336, 0.8314, 0.3337], ["C", "2i", 0.3582, 0.5352, 0.8293], ["C", "2i", 0.3699, 0.5993, 0.6369], ["C", "2i", 0.4368, 0.521, 0.7207], ["C", "2i", 0.4705, 0.7744, 0.1287], ["C", "2i", 0.4845, 0.1596, 0.7248], ["H", "2i", 0.0305, 0.2528, 0.7112], ["H", "2i", 0.0127, 0.8782, 0.9618], ["H", "2i", 0.0067, 0.5745, 0.6163], ["H", "2i", 0.0173, 0.5582, 0.8336], ["H", "2i", 0.1099, 0.3659, 0.9713], ["H", "2i", 0.0883, 0.0905, 0.4251], ["H", "2i", 0.0982, 1.0096, 0.8298], ["H", "2i", 0.1071, 0.7011, 0.4819], ["H", "2i", 0.1738, 0.272, 0.1926], ["H", "2i", 0.2044, 0.0431, 0.2055], ["H", "2i", 0.2377, 0.2533, 0.437], ["H", "2i", 0.2899, 0.8522, 0.6409], ["H", "2i", 0.3079, 0.1029, 0.6562], ["H", "2i", 0.3303, 0.5243, 0.5234], ["H", "2i", 0.3721, 0.8799, 0.4477], ["H", "2i", 0.3878, 0.2218, 0.9165], ["H", "2i", 0.4239, 0.9039, 0.9901], ["H", "2i", 0.4105, 0.4738, 0.8853], ["H", "2i", 0.4464, 0.551, 0.3091], ["H", "2i", 0.5178, 0.6878, 0.6614], ["O", "2i", 0.4026, 0.8547, 0.889]], "relaxed_in": "r²SCAN+rVV10", "starting_structure": "a measured one from the Crystallography Open Database"}, "ground_state": {"method": "r²SCAN+rVV10", "program": "dft", "energy_above_hull_meV_per_atom": 120, "magnetic_order": "none"}, "notes_on_the_results": {"notes": ["Without the coupling, neither edge is a threefold level that lies clear of the other bands, so no split-off energy is given.", "The remaining notes are on the crystal's structure and ground state.", "Its volume ends 6% smaller than in the measured structure from which it began. The calculation leaves out thermal and zero-point expansion."]}, "run_times": {"this_property": ["r²SCAN single point, 2 runs (74 atoms): 8 s (16 k-points) and 37 s (96 k-points) on 16 vCPUs.", "r²SCAN single point with band energies, 3 runs (74 atoms, 16 k-points): from 24 s (bands at 15 k-points) to 34 s (bands at 86 k-points) on 16 vCPUs (Intel Xeon), summing to 85 s.", "r²SCAN+SOC single point with band energies (74 atoms, 16 k-points, with a search for the band edges over many further k-points): 51 s on 16 vCPUs (Intel Xeon).", "Together these used 48 vCPU-minutes."]}}